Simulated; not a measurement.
{"formula": "C10H8Cl2N2OPb", "space_group": "C2", "property": "relaxed structure and formation energy", "method": {"name": "r²SCAN+rVV10", "program": "our DFT code", "known_error": "On molecular and organic crystals with hydrogen in our tests, none with a Hubbard U, it put 14 formation energies 0.1 eV per atom below their measured enthalpies, and made volumes 5% too small, on average. Its competing phases and elements may have used any of our builds. Put on one zero, their energies agreed within 0.13 meV per atom in nine of ten, but about one magnetic run in fifty ended in another state."}, "notes": ["The values with spin–orbit coupling rest on a further run, with no atom moved. All the others leave it out. In our tests on six compounds, our DFT code and VASP differed by 0.01 eV per atom on average in the coupling's effect on the formation energy.", "The hull is built from a list of measured and predicted phases of these elements, in the same method. Most of those were relaxed by a learned potential and then loosely by DFT, which in a few left the potential's cell as it was.", "Without spin–orbit coupling, which lowers free atoms of Tl, Pb, Bi and Po, the cohesive energy is too high.", "The formation energy leaves out zero-point energy, which matters with so much hydrogen.", "An organic compound can lie far above the hull and still keep, since its bonds change only over high barriers.", "The groups are judged by their atoms' distances, and leave out bonds to metals.", "A label such as N1 counts that element's sites, in the structure's order.", "The formation energy is relative to N₂ molecules, H₂ molecules, fcc Pb, graphite, O₂ molecules and Cl₂ molecules.", "Our list of phases has no other structure of this formula, so none was compared.", "The gap in r²SCAN+rVV10 is typically 20 to 30% too narrow, by our tests."], "values": {"formation_energy_eV_per_atom": -0.183, "energy_above_hull_meV_per_atom": 278, "cohesive_energy_eV_per_atom": 4.93, "band_gap_eV": 2.41, "gap_is_direct": false, "least_direct_gap_eV": 2.48, "density_g_per_cm3": 2.55, "volume_Å3_per_atom": 12.22, "magnetic_order": "none", "formation_energy_with_spin_orbit_eV_per_atom": -0.17, "band_gap_with_spin_orbit_eV": 2.38, "least_direct_gap_with_spin_orbit_eV": 2.45, "covalent_groups_of_non_metals_per_formula_unit": {"C10H8N2O": 1}, "dimensions_of_bonding": 2, "is_polar": true, "nearest_neighbours_Å": {"H–C": 1.08, "N–O": 1.31, "N–C": 1.34, "C–C": 1.37, "Pb–O": 2.51, "H–Cl": 2.53, "N–Pb": 2.64}, "neighbours": {"N1": "2 C at 1.34 Å (118° apart) and 1 Pb at 2.64 Å", "N2": "1 O at 1.31 Å and 2 C at 1.35 and 1.36 Å", "H1, H2, H3, H4, H5, H6, H7 and H8": "1 C at 1.08 to 1.09 Å", "Pb1": "2 O at 2.51 Å (171° apart) and 4 Cl (2 at 2.86 and 2 at 2.90 Å) [PbO₂Cl₄ octahedron, angles 83 to 97°]", "Pb2": "2 N at 2.64 Å and 4 Cl (2 at 2.81 and 2 at 2.97 Å) [PbN₂Cl₄ octahedron, angles 82 to 98°]", "C1, C3, C5 and C9": "1 H at 1.08 to 1.09 Å, 1 N at 1.34 to 1.36 Å and 1 C at 1.37 to 1.39 Å (N–C–C 120 to 123°)", "C2, C4, C7 and C8": "1 H at 1.08 Å and 2 C at 1.37 to 1.40 Å (C–C–C 119 to 121°)", "C6 and C10": "3 C at 1.40 to 1.47 Å", "O": "1 N at 1.31 Å and 1 Pb at 2.51 Å (N–O–Pb 130°)", "Cl1 and Cl2": "1 H at 2.53 to 2.64 Å (bonded to another atom) and 2 Pb at 2.81 to 2.97 Å (Pb–Cl–Pb 87 to 88°)"}, "shortest_distances_of_other_pairs_Å": {"Pb–Pb": 3.99}, "lowest_mixture_of_other_formulas": [{"formula": "NH4Cl", "space_group": "P-43m", "share_of_atoms": 0.417, "formation_energy_eV_per_atom": -0.706, "structure_is_from": "the Materials Project"}, {"formula": "C", "share_of_atoms": 0.417}, {"formula": "Pb3O2(OH)Cl", "space_group": "Pmc2_1", "share_of_atoms": 0.111, "formation_energy_eV_per_atom": -1.315, "structure_is_from": "the Materials Project"}, {"formula": "NH3", "space_group": "P2_13", "share_of_atoms": 0.056, "formation_energy_eV_per_atom": -0.365, "structure_is_from": "the Materials Project"}], "energy_above_that_mixture_meV_per_atom": 278}, "measured": ["Measured at an unlisted temperature: a = 16.459 Å, b = 4.110 Å, c = 18.072 Å and β = 93.72° (Toma et al., CrystEngComm, 2012; COD 7208819). The relaxed volume is 3.8% smaller. In the measured cell, the relaxed fractional coordinates put every atom but H within 0.20 Å of its measured place, and every H within 0.40 Å. A measured place of H is often rough, above all where it was found with X-rays, which hardly see H and put it too near the atom that it is bonded to.", "Measured: volume 12.71 Å³/atom (293 K, diffraction)."], "structure": {"cell": {"a": 16.554, "b": 3.995, "c": 17.797, "beta": 94.62}, "sites": [["N", "4c", 0.1162, 0, 0.4104], ["N", "4c", 0.1688, 0.0052, 0.8957], ["H", "4c", 0.04, 0.7476, 0.332], ["H", "4c", 0.077, 0.1883, 0.8219], ["H", "4c", 0.1186, 0.8704, 0.2252], ["H", "4c", 0.1392, 0.9753, 0.7084], ["H", "4c", 0.1668, 0.0767, 0.1405], ["H", "4c", 0.1992, 0.2623, 0.4799], ["H", "4c", 0.213, 0.911, 0.6208], ["H", "4c", 0.2366, 0.3041, 0.0355], ["Pb", "2a", 0, 0.0919, 0], ["Pb", "2b", 0, 0.8841, 0.5], ["C", "4c", 0.0953, 0.8948, 0.3402], ["C", "4c", 0.1402, -0.0342, 0.2801], ["C", "4c", 0.1331, 0.0477, 0.825], ["C", "4c", 0.1696, 0.9276, 0.7636], ["C", "4c", 0.1846, 0.1777, 0.4224], ["C", "4c", 0.2109, 0.1571, 0.2915], ["C", "4c", 0.2236, 0.2059, 0.1533], ["C", "4c", 0.2334, 0.2603, 0.3655], ["C", "4c", 0.2386, 0.8288, 0.9067], ["C", "4c", 0.2439, 0.7588, 0.7725], ["O", "4c", 0.1385, 0.1428, 0.9538], ["Cl", "4c", 0.0395, 0.5983, 0.1137], ["Cl", "4c", 0.0824, 0.355, 0.595]], "relaxed_in": "r²SCAN+rVV10", "before_relaxation": {"source": "a measured one from the Crystallography Open Database", "space_group": "C2", "cell": {"a": 16.459, "b": 4.11, "c": 18.072, "beta": 93.72}, "sites": [["N", "4c", 0.1144, 0, 0.4068], ["N", "4c", 0.171, 0.035, 0.8956], ["H", "4c", 0.0457, 0.7985, 0.3273], ["H", "4c", 0.0893, 0.1958, 0.8189], ["H", "4c", 0.1183, 0.9425, 0.2302], ["H", "4c", 0.1507, 0.9947, 0.7184], ["H", "4c", 0.1758, 0.1155, 0.1454], ["H", "4c", 0.1998, 0.2125, 0.4659], ["H", "4c", 0.219, 0.8737, 0.6264], ["H", "4c", 0.2379, 0.3246, 0.0453], ["Pb", "2a", 0, 0.1375, 0], ["Pb", "2b", 0, 0.8916, 0.5], ["C", "4c", 0.0931, 0.919, 0.3367], ["C", "4c", 0.1367, 0.004, 0.2779], ["C", "4c", 0.1379, 0.081, 0.8261], ["C", "4c", 0.1748, 0.962, 0.7658], ["C", "4c", 0.183, 0.16, 0.4172], ["C", "4c", 0.2086, 0.18, 0.289], ["C", "4c", 0.2229, 0.239, 0.1536], ["C", "4c", 0.2331, 0.259, 0.362], ["C", "4c", 0.2398, 0.862, 0.9069], ["C", "4c", 0.2471, 0.794, 0.7747], ["O", "4c", 0.1389, 0.176, 0.9535], ["Cl", "4c", 0.039, 0.6505, 0.109], ["Cl", "4c", 0.0822, 0.3494, 0.5884]]}}, "notes_on_the_results": {"notes": ["DFT reaches this structure both by itself and after a learned potential has taken the relaxation's first steps. No distortion of lower symmetry was looked for, except any that an order of spins or orbitals brings, so the crystal may be unstable against one.", "Through its 2 O and 4 Cl, Pb1 shares edges with 2 Pb. Through its 4 Cl, Pb2 shares edges with 2 Pb. That count leaves out N and C.", "The strongest bonds, judged by their lengths, form layers, and the shortest contact between those is H–O at 2.19 Å. Between atoms other than H it is C–O at 3.17 Å.", "No moments survive from a start with parallel spins.", "The band gap is indirect, from a point near k = (0, 0.2, 0) to the zone-boundary point k = (1, 0, −0.5). The least direct gap lies at a point near k = (0.92, 0.19, 0.42). Here k is in the reciprocal axes of the conventional cell."]}, "run_times": {"relaxation_and_ground_state": ["The learned potential PET-MAD, first guess at the structure, which DFT may not use (48 atoms): 31 s on 4 vCPUs (AMD EPYC).", "Our DFT code, r²SCAN+rVV10 single point, 3 runs (48 atoms): from 9 s (15 k-points) to 30 s (24 k-points, spin-polarised) on 16 vCPUs (AMD EPYC), summing to 58 s.", "Our DFT code, r²SCAN+rVV10 relaxation, 3 runs (48 atoms): from 28 s (15 k-points, 11 steps) to 54 s (24 k-points, 14 steps) on 16 vCPUs (AMD EPYC), summing to 1.9 min.", "Our DFT code, r²SCAN+rVV10 single point with band energies, 2 runs (48 atoms, 24 k-points): 21 s (bands at 28 k-points) and 23 s (bands at 35 k-points) on 16 vCPUs (AMD EPYC).", "Our DFT code, r²SCAN+rVV10+SOC single point with band energies (48 atoms, 15 k-points, bands at 14 k-points): 34 s on 16 vCPUs (AMD EPYC).", "Together these used 70 vCPU-minutes."]}}